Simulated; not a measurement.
{"defect": "a dangling bond on Si, backed by two Si and one Ge (a model of the Pb1 centre)", "passivant": "NH₂", "place": "1.0 Å into the Si₀.₇₅Ge₀.₂₅ from interface 1, strained Si₀.₇₅Ge₀.₂₅(001) under SiO₂", "stack": "SiO₂ on strained Si₀.₇₅Ge₀.₂₅(001)", "series": ["one dangling bond's passivants (at H109, a dangling bond on Si, backed by two Si and one Ge (a model of the Pb1 centre)) in a stack of SiO₂ on strained Si₀.₇₅Ge₀.₂₅(001), by the passivant", "NH₂ on the dangling bonds in a stack of SiO₂ on strained Si₀.₇₅Ge₀.₂₅(001)"], "model": "The clean cell has 208 atoms and is 10.9 × 10.9 Å in the plane. It repeats 18 Å of Si₀.₇₅Ge₀.₂₅ and 12 Å of amorphous SiO₂, with no vacuum. In the plane the Si₀.₇₅Ge₀.₂₅ has r²SCAN's lattice constant of Si (a = 5.444 Å). The alloy is ordered, but its atoms that bond to the film's anions are all Si, and so are those that bear H. Its band edges are those of a 16-atom cell of another order, which in r²SCAN lay within 0.06 eV (about 10% of the gap) of the mean of six random 64-atom ones. The film is one small, fully bonded network of about 2.2 g/cm³, which stands in for the glass. The channel's atoms with one, two and three bonds to O number 2, 5 and 2 at interface 1, and 2, 5 and 0 at interface 2. The cell has the bonds of a model of SiO₂ on Si(001). That is one of 48 networks that were annealed by switching bonds under a model of springs, with six H atoms on chosen sorts of site. The learned potential PET-MAD relaxed the lowest, and r²SCAN chose among eight for a low energy, a clean gap, a small field in the channel and a usual density. The cell was aged until 47 anneals and pushes with PET-MAD proposed nothing that r²SCAN put 0.01 eV lower. r²SCAN then relaxed its atoms and its period. A real interface has many local structures, and this is only one. The disorder of so small a cell leaves a built-in field of about 0.5 V/nm in the film, in HSE06, which shifts its levels with depth. The alloy's order has two planes of pure Si and two of half Ge in turn, which a trend with depth will follow. The three planes beside interface 2 have no Ge.", "method": "Plane-wave PAW DFT in our DFT code, with waves that fade out about a cutoff of 510 eV and end at 561, the one k-point (¼, ¼, ¼) and 0.01 eV of Gaussian smearing. The meta-GGA r²SCAN and the screened hybrid HSE06 each relaxed all the atoms, at a fixed lattice. The learned potential PET-MAD, which knows no charge, relaxed 12 starts of the bare defect and 120 with the passivant, and proposed their forms. Rough neutral single points, and then the relaxed states' orbitals, suggested which charges could be stable with the Fermi level between about -1.6 and 2.5 eV on HSE06's scale below. No charge past ±4 was tried, nor past ±2 in a cell that differs from the clean one only by an O atom or an added H. r²SCAN relaxed the likeliest forms, and any that were built by rule, with the charge +1, 0 or −1 when bare and 0 with the passivant. In each charge that the passivated one held, it also relaxed any new form among the lowest two that another learned potential found from those forms and 32 or more distortions. For the passivated defect that search had two rounds, whose starts and forms are counted together, repeats included. The second had more and other distortions, and handed up to twice as many forms to r²SCAN. HSE06 relaxed the lowest of them, and further starts. Each charge's lowest state was then solved again with a free spin and a search for lower electronic states. A charge counts only if it stays at the defect, and its periodic images are removed by this study's own solution of Komsa and Pasquarello's model for layered dielectrics. The single points are only of the charges that HSE06 holds. So small a cell can't show a shallow level. A layer's band edges are calculated apart, in the same functional on a k-mesh, and lined up by the potential at its inner atoms. They are the bulk material's, and lack a thin layer's confinement, though a monolayer's are those of the lone sheet. A crystal's have r²SCAN's shift from spin–orbit coupling, which nothing else has, and a glass's lie in the tails of its bands. No energy has vibrations or temperature.", "known_errors": "Against 10 measured activation energies of H₂'s reaction with dangling bonds and of the H's loss, with zero-point terms, HSE06 was 0.35 eV off on average (16% of their size). That missed our marks, but beat predicting no change between like cases. The others' mean misses were: HISS 0.36 eV (17%), r²SCAN 0.39 eV (18%). At the Si and Ge of a channel, its barriers counted from H₂ in the gas were on average 0.33 eV too low (21%), and its energies to free an H atom 0.48 eV too high (18%). Some of the measured barriers count from H₂ dissolved in the oxide, which could move that first error by 0.1 eV (6%) either way. Those are all in Si, SiGe, SiC or SiO₂, and no other material's, passivant's or step's energy was checked. r²SCAN's anharmonic X–H stretches were on average 2.6% from 12 measured ones, some of them on free surfaces. That failed our check, as it did no better between like cases than predicting no change. Against 10 measured levels of dangling bonds at Si and SiC under SiO₂, HSE06 was 0.58 eV off on average (28% of the gap). That failed our check, as it did no better between like cases than predicting no change. On Si its +1/0 levels were on average 0.31 eV too low (28%), and its 0/−1 levels 0.13 eV too high (12%). On SiC those of a C adatom over a second-layer C, which may not be the measured centre, were 2.01 eV too high (62%). Against 46 measured levels of main-group defects in bulk crystals, placed in the middle of such stacks' channels, HSE06 gave a value for 43, and was 0.13 eV off on average (7% of the gap). That missed our marks, but beat predicting no change between like cases. Against 24 measured levels of transition metals placed likewise, HSE06 was 0.18 eV off on average (13% of the gap). That passed our check. Against 9 measured levels in insulators, which are less surely assigned, HSE06 gave a value for 7, and was 0.54 eV off on average (8% of the insulator's calculated gap), mostly too low. That missed our marks, but beat predicting no change between like cases. Against 36 measured valence offsets at insulators, HSE06 was 0.73 eV off on average (36% of their size), mostly too low. That missed our marks, but beat predicting no change between like cases. HSE06's isotropic hyperfine couplings were a median of 22% from 9 measured ones. That missed our marks, but beat predicting no change between like cases. A 4×4 k-mesh moved r²SCAN's formation energies of seven defects by up to 0.03 eV (about 1%) in a stack on Si that is 12 Å wide, and a Si vacancy's by 0.18 eV (about 5%) in one of 11 Å. The search for forms had one round unless the method says two, and it can miss a lower one, above all in a glass. After one round, a harder search put some charge over 0.1 eV lower in r²SCAN in 18 of 70 random defects, by 0.55 eV on average (19% of those formation energies) and up to 1.3. After two, a third round did so in 8 of 50 others, by 0.47 eV on average (23% of those formation energies) and up to 1.0. A state with fewer than two unpaired electrons had our DFT code's light search for lower electronic states, and its standard one lowered none of 180 such states. In 139 defects, VASP's r²SCAN levels on the same structures differed by 0.02 eV on average (0.8% of the first layer's HSE06 gap). In 73 cases drawn at random, a wider search from another seed found a passivated form over 0.1 eV lower in r²SCAN for 21, by up to 3.44 eV (74% of its binding energy). In 69 cases, VASP's r²SCAN binding energy on the same structures differed by 0.03 eV on average (0.5%).", "notes": ["The stack was built round an H atom at this site, so a larger passivant may have less room than one that was there as the insulator grew.", "In each charge the search preferred forms in which the passivant stays as a cap on that atom. One with other bonds can be lower.", "In HSE06 the passivant isn't only a cap, as it also bonds to other atoms: in charge 0, Si125. Such a charge's energies aren't those of one bond.", "Bare: At a level outside the gap of Si₀.₇₅Ge₀.₂₅, one of the two charges would in time give its carrier to those bands. It stays at the defect here, since this thin cell's gap is wider or its own atoms hold it.", "With the passivant: No other charge was run, as no form had an orbital at the defect that could take one in that range. This cell can't show a shallow level.", "With the passivant: The defect may have further levels in its own layer's wider gap, since a charge whose orbital lies in the bands of Si₀.₇₅Ge₀.₂₅ can't be kept on it here.", "With the passivant: In charge 0 it lies 0.7 Å into the amorphous SiO₂ from interface 1, strained Si₀.₇₅Ge₀.₂₅(001) under SiO₂."], "conventions": "Edges, levels and orbitals count from each functional's own valence edge of Si₀.₇₅Ge₀.₂₅, where that layer comes nearest to the bare defect. A built-in field makes that edge vary with depth, which moves any energy that changes the charge. A binding energy is what it takes to remove the passivant, and a reaction energy is negative where passivation gives energy off. An energy at an edge or at mid-gap has the Fermi level there in Si₀.₇₅Ge₀.₂₅, and each defect in its lowest held charge. Atoms keep their numbers in the clean stack, added ones follow those, and z runs across the layers. Each near atom is at its periodic image nearest the defect, so a bond may cross the cell's edge. An IAO charge is an atom's charge in our DFT code's intrinsic atomic orbitals.", "band_edges_eV": {"HSE06": {"Si₀.₇₅Ge₀.₂₅": {"valence": 0.0, "conduction": 0.91}, "amorphous SiO₂": {"valence": -3.74, "conduction": 3.73}}, "HISS": {"Si₀.₇₅Ge₀.₂₅": {"valence": 0.0, "conduction": 1.17}, "amorphous SiO₂": {"valence": -4.27, "conduction": 4.28}}, "TASK": {"Si₀.₇₅Ge₀.₂₅": {"valence": 0.0, "conduction": 0.84}, "amorphous SiO₂": {"valence": -3.57, "conduction": 4.93}}, "r²SCAN": {"Si₀.₇₅Ge₀.₂₅": {"valence": 0.0, "conduction": 0.57}, "amorphous SiO₂": {"valence": -3.14, "conduction": 3.22}}, "G₀W₀ from HSE06, in the bulk crystal, on HSE06's scale, with no like correction to the defect's levels": {"known_error": "G₀W₀'s edges aren't shown to be better than the hybrids'. It has no vertex terms or vibrations, its gap of Si is 1.41 eV, or 26% over the 1.12 measured at room temperature, and a start from r²SCAN made seven crystals' gaps 6 to 15% narrower.", "Si₀.₇₅Ge₀.₂₅": {"valence": -0.55, "conduction": 0.63}}}, "binding_energy_eV": {"against a free NH₂ radical": {"with both in charge 0": {"HSE06": 3.66, "HISS": 3.71, "r²SCAN": 3.67}, "at the valence edge": {"HSE06": 3.66, "HISS": 3.71, "r²SCAN": 3.67}, "at mid-gap": {"HSE06": 3.66, "HISS": 3.71, "r²SCAN": 3.67}, "at the conduction edge": {"HSE06": 3.54, "HISS": 3.64, "r²SCAN": 3.66}}}, "reaction_energy_at_mid-gap_eV": {"exchanging atoms with N₂ molecules and H₂ molecules": {"HSE06": -2.18, "HISS": -2.35, "r²SCAN": -2.18}, "from NH₃, giving off 1/2 H₂": {"HSE06": -1.07, "HISS": -1.13, "r²SCAN": -1.19}}, "effect on the gap of Si₀.₇₅Ge₀.₂₅": {"bare, it has a deep level in the gap; with the passivant, it is neutral across the gap": ["HSE06", "HISS", "r²SCAN"]}, "lowest_held_charges_as_the_Fermi_level_rises_through_that_gap": {"bare": {"HSE06": ["0", "−1"], "HISS": ["0", "−1"], "TASK": ["0", "−1"], "r²SCAN": ["0", "−1"]}, "passivated": {"HSE06": ["0"], "HISS": ["0"], "r²SCAN": ["0"]}}, "charge_transition_levels_eV": {"bare": {"+1/0": {"HSE06": -0.12, "HISS": -0.05, "TASK": -0.42, "r²SCAN": -0.34}, "0/−1": {"HSE06": 0.79, "HISS": 1.11, "TASK": 0.63, "r²SCAN": 0.56}}, "passivated": "No deep level was found."}, "agreement_of_the_functionals": {"spread_of_the_binding_energy_at_mid-gap": "0.05 eV, or 1% of HSE06's binding energy", "all_give_the_reaction_with_the_elements_one_sign": true, "all_give_one_effect_on_the_gap": true}, "bare_at_mid-gap_in_HSE06": [{"charge": "0", "net_spin_moment_mu_B": 1, "atoms": [{"atom": "Si102", "bonds_angstrom": {"Si94": 2.317, "Si97": 2.336, "Ge91": 2.355}, "bond_angles_degrees": [108.2, 108.4, 113.1], "iao_charge": -0.09, "iao_charge_in_the_clean_stack": 0.02}], "largest_move_of_a_host_atom_angstrom": {"within 5 Å": 0.11, "beyond": 0.06}, "hirshfeld_spins": {"Si102": 0.57}, "hyperfine_couplings_MHz": [{"atom": "Si102", "isotope": "Si-29", "isotropic": -332.4, "principal_values": [-475.3, -261.7, -260.3]}, {"atom": "Si81", "isotope": "Si-29", "isotropic": -33.1, "principal_values": [-42.6, -29.4, -27.5]}, {"atom": "Si86", "isotope": "Si-29", "isotropic": -21.9, "principal_values": [-31.5, -17.6, -16.7]}, {"atom": "Si97", "isotope": "Si-29", "isotropic": -15.6, "principal_values": [-22.4, -13.3, -11.1]}], "localised_orbitals": [{"eV": -0.49, "spin": "up", "filling": 1.0, "share_on_the_near_atoms": 0.43, "largest_shares": {"Si102": 0.21, "Ge91": 0.04, "Si81": 0.04, "Si94": 0.03}}, {"eV": 1.13, "spin": "down", "filling": 0.0, "share_on_the_near_atoms": 0.51, "largest_shares": {"Si102": 0.27}}], "included_correction_for_periodic_images_eV": 0.0}], "passivated_in_HSE06": [{"charge": "0", "net_spin_moment_mu_B": 0, "atoms": [{"atom": "N209", "bonds_angstrom": {"H211": 1.02, "H210": 1.02, "Si102": 1.883, "Si125": 1.928}, "bond_angles_degrees": [104.9, 106.0, 106.3, 106.6, 106.9, 124.9], "iao_charge": -0.78}, {"atom": "H210", "bonds_angstrom": {"N209": 1.02}, "iao_charge": 0.34}, {"atom": "H211", "bonds_angstrom": {"N209": 1.02}, "iao_charge": 0.33}, {"atom": "Si102", "bonds_angstrom": {"N209": 1.883, "Si94": 2.36, "Si97": 2.368, "Ge91": 2.377}, "bond_angles_degrees": [101.5, 106.7, 107.0, 110.0, 113.0, 117.6], "iao_charge": 0.28, "iao_charge_in_the_clean_stack": 0.02}], "new_bonds_angstrom": {"Si102–N209": 1.88, "Si125–N209": 1.93, "N209–H210": 1.02, "N209–H211": 1.02}, "largest_move_of_a_host_atom_angstrom": {"within 5 Å": 0.58, "beyond": 0.39}, "included_correction_for_periodic_images_eV": 0.0, "near_atoms_angstrom": {"N209": [-0.24, 0.28, 0.21], "H210": [0.64, 0.49, 0.68], "H211": [-0.61, -0.55, 0.67], "Si102": [0.21, -0.23, -1.55], "Si125": [-1.47, 1.7, 0.66], "O152": [-2.67, 0.52, 0.43], "O191": [-0.14, 2.74, 0.59], "Si97": [1.86, -1.88, -1.15], "O197": [1.43, -2.67, 0.2], "O177": [1.7, -1.21, 2.28], "Si138": [1.16, -2.64, 1.79], "O201": [-1.67, 1.85, 2.31], "Ge91": [1.26, 1.51, -2.78], "Si94": [-1.47, -1.25, -2.86], "O173": [-0.43, -2.73, 2.11], "O171": [-3.14, -2.02, -0.17], "O108": [3.35, -1.26, -1.22], "Si123": [-3.74, -0.65, 0.47], "Si131": [0.93, 3.91, 0.52], "O190": [2.26, 3.41, -0.25], "O166": [2.85, 1.01, 2.96], "O107": [2.07, -2.99, -2.3], "Si124": [2.84, -0.6, 3.25]}}], "hydrogen's_vibrations_in_r²SCAN": {"charge": "0", "stretches_with_only_that_bond's_atoms_moving_per_cm": [{"bond": "N209–H211", "length_angstrom": 1.023, "with_H": {"harmonic": 3410, "anharmonic_fundamental": 3260}, "with_D": {"harmonic": 2492, "anharmonic_fundamental": 2411}}]}, "higher_forms_with_the_passivant": {"charge 0": {"r²SCAN": [{"eV_higher": 0.51, "net_spin_moment_mu_B": 0, "new_bonds_angstrom": {"Si102–N209": 1.72, "N209–H210": 1.01, "N209–H211": 1.01}}]}}, "run_times": ["r²SCAN relaxation in our DFT code, 10 runs (207 to 208 atoms): 37 to 158 s each on 16 vCPUs (AMD EPYC).", "search of the defect's forms with the learned potential PET-MAD, 3 runs (207 to 210 atoms): 171 to 801 s each on 16 vCPUs (AMD EPYC).", "r²SCAN single point with a search for lower states in our DFT code, 4 runs (207 to 208 atoms): 97 to 159 s each on 16 vCPUs (AMD EPYC).", "r²SCAN rough single points on the proposed forms in our DFT code, 9 runs (207 to 210 atoms): 13 to 107 s each on 16 vCPUs (AMD EPYC, Intel Xeon 6975P-C, Intel Xeon Platinum 8488C).", "HSE06 relaxation in our DFT code, 4 runs (207 to 208 atoms): 185 to 458 s each on 16 vCPUs (AMD EPYC).", "HSE06 single point with a search for lower states in our DFT code, 2 runs (208 to 210 atoms): 30 to 34 s each on one H100.", "HSE06 single point with a search for lower states in our DFT code, 3 runs (207 atoms): 29 to 36 s each on one H200.", "HISS single point with a search for lower states in our DFT code, 4 runs (207 to 208 atoms): 46 to 76 s each on one H200.", "TASK single point with a search for lower states in our DFT code, 4 runs (207 to 208 atoms): 89 to 155 s each on 16 vCPUs (AMD EPYC).", "r²SCAN relaxation in our DFT code, 12 runs (208 to 210 atoms): 11 to 19 s each on one H100.", "relaxations with a learned potential, and not DFT, 2 runs (210 atoms): 10 to 16 s each on one shared H100.", "r²SCAN single point with a search for lower states in our DFT code (210 atoms): 10 s on one H100.", "HSE06 relaxation in our DFT code (210 atoms): 17 s on one H100.", "HISS single point with a search for lower states in our DFT code (210 atoms): 44 s on one H100.", "r²SCAN displacements of hydrogen in our DFT code (210 atoms): 430 s on 16 vCPUs (Intel Xeon Platinum 8488C)."]}